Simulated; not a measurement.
{"formula": "Sc2Mg2CuAgAu2", "space_group": "P-4m2", "property": "optical response and colour of a metal", "method": {"name": "r²SCAN", "program": "dft", "known_error": "In our tests on 21 metals, its reflectance near 633 nm missed the measured one by 4 percentage points in the median, but by 19 to 28 in copper, TiN and AuAl₂, and in an earlier test by 38 in VN."}, "notes": ["The spectrum is that of independent particles, without local fields or spin–orbit coupling. The free electrons' damping isn't calculated, but taken as 0.1 eV. The transitions between bands are smeared by 0.1 eV, and their lifetimes, which would smooth peaks and dips, are left out.", "A reflectance is a flat surface's at normal incidence, and the colour is that of its mirror reflection in daylight. They and ε are means over polarisations. The film is free-standing and has that mean ε, and the sunlight is AM1.5G. The sphere is far smaller than the wavelength, and a value for a range is a mean over photon energy.", "r²SCAN puts the filled d bands of Au too high, so any transitions from them begin too low, in a true metal by some tenths of an eV.", "The lowest plasmon is taken as the first energy at which ε₁ rises through zero with an ε₂ under 2, or under 5 if that zero is sharp. The strongest peak of energy loss can lie far higher. Over 8 eV ε₁ often grazes zero, so the plasmon can be many eV wide, and another zero could have counted. Its energy hasn't been tested against measurement."], "structure": {"cell": {"a": 4.65, "c": 6.613}, "sites": [["Sc", "2g", 0, 0.5, 0.2407], ["Mg", "2g", 0, 0.5, 0.7545], ["Cu", "1a", 0, 0, 0], ["Ag", "1c", 0.5, 0.5, 0.5], ["Au", "1b", 0.5, 0.5, 0], ["Au", "1d", 0, 0, 0.5]], "relaxed_in": "r²SCAN", "starting_structure": "a calculated one from the Open Quantum Materials Database"}, "values": {"unscreened_plasma_energy_of_free_electrons_eV": 5.61, "least_unscreened_plasma_energy_over_polarisations_eV": 5.53, "polarisation_of_plasmon_and_onset": "none, as they are those of the mean ε", "lowest_plasmon_eV": 11.9, "interband_onset_eV": null, "reflectance_percent": {"450 nm": 39, "550 nm": 48, "633 nm": 59, "650 nm": 63}, "permittivity_at_633_nm": {"ε1": -5.4, "ε2": 6.6}, "interband_ε2": {"0.5 eV": 95, "0.75 eV": 54, "1 eV": 23, "1.25 eV": 12, "1.5 eV": 7.7, "2 eV": 6.5, "3 eV": 7.4, "5 eV": 8.2}, "plasmonic_quality_−ε1/ε2_at_633_nm": 0.82, "colour_CIELAB": {"L*": 76, "a*": 2, "b*": 10, "C*": 10}, "sunlight_absorbed_by_an_opaque_piece_percent": 32, "daylight_through_a_10_nm_film_percent": 46, "width_of_hyperbolic_range_eV": 0.0, "absorption_of_a_small_sphere_in_water_um2_per_um3": {"400 to 700 nm": 31, "700 to 1350 nm": 4.1}, "mean_interband_ε2_from_800_to_2500_nm": 34}, "ground_state": {"method": "r²SCAN", "program": "dft", "energy_above_hull_meV_per_atom": 16, "magnetic_order": "none"}, "notes_on_the_results": {"notes": ["The free electrons' plasma energy is 5.61 eV (5.6 across c and 5.5 along c). The mean ε₁ first rises through zero at 3.15 eV, but with an ε₂ of 6.9 that is too damped to count as a plasmon. The lowest zero that is sharp, or has little loss, is the plasmon at 11.90 eV.", "Up to 8 eV, the mean ε₂ of the transitions between bands has local peaks of 8.7 at 2.3 eV and 9.4 at 5.2 eV. It is already over 1 at 0.3 eV, the lowest energy that is looked at, so no onset is given. A clear window, in which it stays under 1 just above the plasmon, is looked for only where the plasmon lies under 5 eV.", "Between 0.5 and 5 eV, a small sphere of it in water absorbs with its most prominent peak at 4.56 eV, where its cross-section for each volume is 56 μm² per μm³ and ε is 0.34 + 6.4i. The sphere's plasmon needs ε₁ near −3.5 and a small ε₂."]}, "run_times": {"this_property": ["r²SCAN single point with independent-particle optics (8 atoms, 400 k-points, 100-point k-mesh for the optics, 115 bands, k·p interpolation between the k-points): 58 s on 4 vCPUs (AMD EPYC)."]}}